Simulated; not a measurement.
{"title": "On fluorinated anatase TiO₂(101), with 10.3 F per nm², one Ti atom takes 3 NMe₂ in exchange for the surface's halide", "sort": "ligand exchange", "process": "A model of a step in thermal atomic layer etching. Materials and reagents are varied systematically, so this pair needn't be a known or workable etch.", "surface": "fluorinated anatase TiO₂(101), with 10.3 F per nm². The reacting atom is one of the top Ti atoms, chosen for its bonds to F. It starts with 4 O and 2 F as neighbours, of which 1 F is terminal.", "notation": "Each energy is that of its equation's right side less the left, so it's negative where energy is released. What isn't in square brackets is a gas. NMe₂ is dimethylamide.", "series": [{"series": "On fluorides and fluorinated surfaces, a metal atom takes 3 NMe₂ in exchange for the surface's halide", "what_changes": "the surface", "here": "fluorinated anatase TiO₂(101), with 10.3 F per nm²"}, {"series": "On fluorinated anatase TiO₂(101), with 10.3 F per nm², one Ti atom takes 3 of an anionic ligand in exchange for the surface's halide", "what_changes": "the ligand", "here": "NMe₂"}, {"series": "On fluorinated anatase TiO₂(101), with 10.3 F per nm², one Ti atom takes one NMe₂ after another", "what_changes": "their number", "here": 3}], "method": {"slab": "The slab was cut from the bulk crystal, with 4 corrugated layers, of which the lowest is held. Some of the top layer's O were each exchanged for two F, at places that were sought with the learned potential PET-MAD and ranked in r²SCAN+rVV10. Its back has the same ending, which is held too. For this record DFT relaxed all but the 42 held atoms of the slab's 156 (Ti₄₈O₈₄F₂₄), in a periodic cell of 11.33 by 10.25 Å at 90° (1.16 nm²) that is 35 Å high.", "dft": "Plane-wave PAW DFT in our DFT code, with a cutoff of 570 eV (around which the plane waves fade out), a 2×2 mesh of k-points shifted from Γ by 0.5 and 0.5 of a step, Gaussian smearing of 0.02 eV and a dipole correction. Each gas is one molecule in a box, at the same cutoff. Structures were converged on r²SCAN+rVV10's own forces, to 0.03 eV/Å unless a doubt says otherwise, by our optimiser, in which a learned potential only chooses the next point. Each energy is then a single point with a search for lower electronic states, magnetic ones included. The values in HSE06-D3(BJ), rev-vdW-DF2, RPBE and ωB97M-V are such single points on r²SCAN+rVV10's structures, and not those methods' own minima or saddles. RPBE has no dispersion term, so can put a state that dispersion binds, as it does a large adsorbed molecule, far too high.", "search": "Each changed surface was searched with the potential PET-MAD-S 1.6, learned from r²SCAN without spin, with D3(BJ) added, in 432 to 672 relaxations from random starts, short hot dynamics, ligands placed anew and hops of anions. Only forms in which every ligand is whole and bonded to the reacting atom, and no other metal atom has moved by over 1.6 Å, were counted. Those counts include a deeper search, from new starts and with more moves of anions, for the surface with 2 NMe₂ on its Ti atom and 2 F fewer, the surface with 3 NMe₂ on its Ti atom and 3 F fewer and the surface without its Ti atom and 4 F. The vacancy was also searched without the limit on moves, which found nothing over 0.1 eV below the given form. More starts were then made from these states' forms and their relatives' (with other ligands, or more or fewer, on this slab or a like one), and most were first relaxed and ranked with a second learned potential. Such a start led DFT to the given form of [the surface with 3 NMe₂ on its Ti atom and 3 F fewer] and [the surface without its Ti atom and 4 F]. This record's counts and times leave out that ranking, and the starts that weren't kept. Molecules' shapes and spins were searched with the learned potential OrbMol-v2. DFT relaxed the lowest one or few of each, and its own lowest is given. A lower form may exist."}, "known_errors": ["This sort missed our check against the temperatures at which chlorosilanes and TiCl₄ begin to etch fluoride powders, which tests only an order. Over 17 cases, the energy of an atom's whole removal from one flat face in r²SCAN+rVV10 put 28 of 38 like pairs (74%) in the measured order, where the mark was 75% and chance gives 50%. Those cases rest on seven slabs, and no other ligand or sort of surface was tested.", "A search with twice the effort and another seed led DFT to a form of one of the changed surfaces over 0.1 eV lower in 11 of 46 repeated cases (by up to 1.33 eV). Those repeats were made without any deeper search. On halides, slabs with 1.5 to 2.1 times the atoms changed 12 cases' energies by 0.076 eV on average (2.1% of their mean size), and by at most 0.22. VASP, on the same structures and where it found the same total moments, changed 26 cases' energies by 0.035 eV on average (1.3% of their mean size), and by at most 0.18. A finer k-mesh changed 24 cases' energies by 0.007 eV on average (0.2% of their mean size), and by at most 0.08.", "With two or more ligands on the atom, one search alone can miss a far lower form. ", "Molecules and crystals passed our check of the changes between like cases, against measured or tabulated enthalpies, which include the vibrations that these energies lack. r²SCAN+rVV10's mean errors, with their shares of the enthalpies' mean size, were 0.17 eV (5%) for 19 sublimations of halides, 0.10 eV (9%) for 13 gaseous dimers and adducts, 0.31 eV (33%) for 9 gas reactions that each exchange two to four F for Cl (half of it from InF₃ alone) and 0.33 eV (35%) for 4 reactions that form gaseous acetylacetonates. In the first two groups its values mostly lie above the enthalpies. On r²SCAN+rVV10's structures the four shares were 4, 8, 50 and 52% in HSE06-D3(BJ); 11, 10, 39 and 46% in rev-vdW-DF2; 43, 42, 41 and 53% in RPBE; 4, 5, 35 and 24% in ωB97M-V.", "Energies are electronic ones, extrapolated to no smearing, with no zero-point, thermal or entropy terms and no spin–orbit coupling. They hold for this slab and coverage, and the slab's size wasn't varied for this case.", "These are differences between minima. No barrier was calculated, nor any decomposition of the ligands, and each gas is the one written molecule, though some would condense or form larger ones."], "values": [{"quantity": "energy to take up the last ligand from its acid", "definition": "[the surface with 2 NMe₂ on its Ti atom and 2 F fewer] + HNMe₂ → [the surface with 3 NMe₂ on its Ti atom and 3 F fewer] + HF", "eV": {"r²SCAN+rVV10": 1.71, "HSE06-D3(BJ)": 1.67, "rev-vdW-DF2": 1.41, "RPBE": 1.16}, "agreement": "The 3 methods with dispersion agree on the sign, and span 0.30 eV, or 18% of r²SCAN+rVV10's value. RPBE, without dispersion, has the same sign as r²SCAN+rVV10."}, {"quantity": "energy for the atom to leave with its ligands", "definition": "[the surface with 3 NMe₂ on its Ti atom and 3 F fewer] → [the surface without its Ti atom and 4 F] + TiF(NMe₂)₃", "eV": {"r²SCAN+rVV10": 3.19, "HSE06-D3(BJ)": 3.3, "rev-vdW-DF2": 2.62, "RPBE": 0.16}, "agreement": "The 3 methods with dispersion agree on the sign, and span 0.68 eV, or 21% of r²SCAN+rVV10's value. RPBE, without dispersion, has the same sign as r²SCAN+rVV10."}, {"quantity": "energy for the atom to leave as its plain halide", "definition": "[the starting surface] → [the surface without its Ti atom and 4 F] + TiF₄", "eV": {"r²SCAN+rVV10": 3.5, "HSE06-D3(BJ)": 3.53, "rev-vdW-DF2": 2.78, "RPBE": 1.11, "ωB97M-V": 3.47}, "agreement": "The 4 methods with dispersion agree on the sign, and span 0.75 eV, or 21% of r²SCAN+rVV10's value. RPBE, without dispersion, has the same sign as r²SCAN+rVV10."}, {"quantity": "energy of the whole removal from this site", "definition": "[the starting surface] + 3 HNMe₂ → [the surface without its Ti atom and 4 F] + TiF(NMe₂)₃ + 3 HF", "eV": {"r²SCAN+rVV10": 6.38, "HSE06-D3(BJ)": 6.2, "rev-vdW-DF2": 5.5, "RPBE": 4.32, "ωB97M-V": 6.34}, "agreement": "The 4 methods with dispersion agree on the sign, and span 0.88 eV, or 14% of r²SCAN+rVV10's value. RPBE, without dispersion, has the same sign as r²SCAN+rVV10."}, {"quantity": "energy to take up the last ligand from another reagent", "definition": "[the surface with 2 NMe₂ on its Ti atom and 2 F fewer] + Ga(NMe₂)₃ → [the surface with 3 NMe₂ on its Ti atom and 3 F fewer] + GaF(NMe₂)₂", "eV": {"r²SCAN+rVV10": 0.97, "HSE06-D3(BJ)": 0.99, "rev-vdW-DF2": 0.71, "RPBE": 0.25}, "agreement": "The 3 methods with dispersion agree on the sign, and span 0.28 eV, or 29% of r²SCAN+rVV10's value. RPBE, without dispersion, has the same sign as r²SCAN+rVV10."}, {"quantity": "energy of the whole removal from this site by that reagent", "definition": "[the starting surface] + 3 Ga(NMe₂)₃ → [the surface without its Ti atom and 4 F] + TiF(NMe₂)₃ + 3 GaF(NMe₂)₂", "eV": {"r²SCAN+rVV10": 4.17, "HSE06-D3(BJ)": 4.15, "rev-vdW-DF2": 3.42, "RPBE": 1.58, "ωB97M-V": 4.25}, "agreement": "The 4 methods with dispersion agree on the sign, and span 0.83 eV, or 20% of r²SCAN+rVV10's value. RPBE, without dispersion, has the same sign as r²SCAN+rVV10."}], "notes": ["In the search for the surface with 2 NMe₂ on its Ti atom and 2 F fewer, the learned potential met a form 0.62 eV below its own lowest, in which a ligand was no longer bonded to the reacting atom, and which DFT didn't calculate. That form was passed over, so the state may be metastable.", "In the search for the surface with 3 NMe₂ on its Ti atom and 3 F fewer, the learned potential met a form 0.73 eV below the given one, in which a ligand was no longer bonded to the reacting atom, and which DFT didn't calculate. That form was passed over, so the state may be metastable.", "With 3 NMe₂, 1 of the surface's own O has changed site. That state's energy includes this, on which the methods can differ much.", "With 3 NMe₂, the Ti atom has moved 2.7 Å from its site, and is already partly removed.", "Around the vacancy, 1 of the surface's own O has changed site. That state's energy includes this, on which the methods can differ much."], "states": {"about": "All of these are r²SCAN+rVV10's, unless a key names another method. An atom's number is its place in the cell, and a bonded neighbour is any atom within about 1.3 times the sum of the covalent radii. A slab's gap and edges are those of the whole thin slab at its k-points, surface states and underside included, so they aren't the material's own. Those points omit Γ, so they can overstate even the slab's gap, and serve only to compare states. Where a molecule has no bound empty level, its LUMO is a state of its box. The dipole is the whole cell's, and is positive where its positive end is on top. Numbers differ from state to state. Positions are those of the reacting atom, its ligands and their bonded neighbours, or of the atoms around a vacancy, with the vacuum along +z.", "each": [{"state": "the starting surface", "formula": "Ti₄₈O₈₄F₂₄", "bonded_neighbours_Å": {"Ti144": "F156 1.75, F150 1.99, O138 1.93, O137 1.93, O131 1.97, O118 2.07"}, "bonds_that_tie_it_to_the_surface_Å": {"Ti144": [1.93, 1.93, 1.97, 1.99, 2.07]}, "bader_charges_e": {"Ti144": 2.42}, "gap_eV": {"r²SCAN+rVV10": 2.98, "HSE06-D3(BJ)": 4.13}, "band_edges_from_the_vacuum_eV": {"r²SCAN+rVV10": {"highest_filled": -9.61, "lowest_empty": -6.63}, "HSE06-D3(BJ)": {"highest_filled": -10.48, "lowest_empty": -6.35}}, "dipole_e_Å": -0.02, "positions_Å": "O118 7.54 7.32 17.61; O131 7.54 4.38 18.50; O137 9.43 5.88 19.04; O138 5.65 5.88 19.03; Ti144 7.54 6.17 19.33; F150 7.54 8.07 19.91; F156 7.54 5.75 21.02"}, {"state": "the surface with 2 NMe₂ on its Ti atom and 2 F fewer", "formula": "Ti₄₈C₄H₁₂N₂O₈₄F₂₂", "other_starts_relaxed_by_dft_lie_higher_by_eV": [0.0], "bonded_neighbours_Å": {"Ti144": "N164 1.88, N155 2.14, O138 1.94, O137 1.94, O131 2.09, O118 2.30"}, "bonds_that_tie_it_to_the_surface_Å": {"Ti144": [1.94, 1.94, 2.09, 2.3]}, "ligands'_bonds_to_metal_atoms_Å": ["NMe₂: N155–Ti124 2.12, N155–Ti144 2.14", "NMe₂: N164–Ti144 1.88"], "rise_from_its_starting_place_Å": 0.3, "bader_charges_e": {"Ti144": 2.21, "N155": -1.25, "N164": -1.15, "sum over the ligands": -0.66}, "gap_eV": {"r²SCAN+rVV10": 1.25, "HSE06-D3(BJ)": 2.17}, "dipole_e_Å": 0.82}, {"state": "the surface with 3 NMe₂ on its Ti atom and 3 F fewer", "formula": "Ti₄₈C₆H₁₈N₃O₈₄F₂₁", "other_starts_relaxed_by_dft_lie_higher_by_eV": [0.23, 0.23, 0.27, 0.27, 0.3], "bonded_neighbours_Å": {"Ti144": "N154 1.88, N163 1.89, N172 2.19, F149 2.01, O137 2.13, O138 2.32"}, "bonds_that_tie_it_to_the_surface_Å": {"Ti144": [2.01, 2.13, 2.32]}, "ligands'_bonds_to_metal_atoms_Å": ["NMe₂: N154–Ti144 1.88", "NMe₂: N163–Ti144 1.89", "NMe₂: N172–Ti140 2.08, N172–Ti144 2.19"], "rise_from_its_starting_place_Å": 1.75, "bader_charges_e": {"Ti144": 2.17, "N154": -1.17, "N163": -1.16, "N172": -1.21, "sum over the ligands": -1.1}, "gap_eV": {"r²SCAN+rVV10": 0.97, "HSE06-D3(BJ)": 1.86}, "band_edges_from_the_vacuum_eV": {"r²SCAN+rVV10": {"highest_filled": -5.54, "lowest_empty": -4.57}, "HSE06-D3(BJ)": {"highest_filled": -6.13, "lowest_empty": -4.27}}, "dipole_e_Å": 1.31, "positions_Å": "O137 4.29 8.05 19.78; O138 5.62 5.75 19.29; Ti140 3.77 6.18 19.21; Ti144 5.76 7.22 21.08; F149 7.05 8.32 20.02; N154 7.05 6.11 21.89; C155 8.23 6.85 22.34; C156 7.30 4.69 21.93; H157 8.47 6.58 23.37; H158 8.08 7.93 22.29; H159 9.09 6.59 21.71; H160 6.47 4.12 21.52; H161 7.45 4.36 22.97; H162 8.20 4.43 21.37; N163 5.51 8.46 22.48; C164 4.96 9.79 22.25; C165 5.83 8.28 23.88; H166 4.62 9.90 21.23; H167 5.72 10.56 22.47; H168 4.10 9.98 22.90; H169 6.21 7.27 24.06; H170 4.94 8.43 24.50; H171 6.59 9.00 24.22; N172 3.86 6.15 21.29; C173 3.83 4.79 21.83; C174 2.84 6.96 21.99; H175 4.46 4.12 21.25; H176 2.81 4.40 21.81; H177 4.18 4.79 22.87; H178 3.10 7.03 23.05; H179 1.86 6.48 21.91; H180 2.78 7.96 21.58"}, {"state": "HNMe₂", "formula": "C₂H₇N", "bonded_neighbours_Å": {"H1": "N2 1.01"}, "bader_charges_e": {"H1": 0.34, "N2": -1.03}}, {"state": "HF", "formula": "HF", "bonded_neighbours_Å": {"H1": "F2 0.92"}, "bader_charges_e": {"H1": 0.72, "F2": -0.72}}, {"state": "the surface without its Ti atom and 4 F", "formula": "Ti₄₇O₈₄F₂₀", "other_starts_relaxed_by_dft_lie_higher_by_eV": [0.09, 0.11, 0.27], "bonded_neighbours_Å": {"F151": "Ti123 1.98, Ti141 2.00", "O138": "Ti121 1.79, Ti140 1.85", "O118": "Ti124 1.79, Ti108 1.86", "O131": "Ti123 1.77, Ti121 1.84", "Ti123": "O131 1.77, O111 1.88, O115 1.97, O130 2.08, F151 1.98, F147 1.98", "Ti124": "O114 1.78, O118 1.79, O129 1.93, O127 1.93, O135 2.14", "Ti140": "O120 1.80, O137 1.84, O138 1.85, O134 1.94, O128 2.07", "Ti141": "F148 1.76, F151 2.00, F144 2.04, O134 1.86, O130 1.89, O117 2.06"}, "gap_eV": {"r²SCAN+rVV10": 2.94, "HSE06-D3(BJ)": 4.1}, "dipole_e_Å": 0.5, "positions_Å": "O118 18.85 7.41 17.59; Ti123 9.31 3.95 18.30; Ti124 18.87 9.12 18.12; O131 7.54 3.99 18.49; O138 16.89 5.73 19.19; Ti140 15.12 6.24 19.05; Ti141 11.41 6.06 19.31; F151 9.44 5.80 19.01"}, {"state": "TiF(NMe₂)₃", "formula": "TiC₆H₁₈N₃F", "bonded_neighbours_Å": {"Ti1": "F2 1.82, N3 1.89, N21 1.89, N12 1.89"}, "bader_charges_e": {"Ti1": 2.12, "F2": -0.71, "N3": -1.21, "N12": -1.21, "N21": -1.21}, "homo_lumo_gap_eV": {"r²SCAN+rVV10": 3.78, "HSE06-D3(BJ)": 4.85}, "positions_Å": "Ti1 9.31 9.02 9.68; F2 8.71 10.64 9.11; N3 7.98 8.09 10.65; C4 7.32 8.89 11.66; C5 7.44 6.76 10.53; H6 7.43 8.45 12.66; H7 6.25 9.00 11.45; H8 7.75 9.90 11.69; H9 6.36 6.78 10.29; H10 7.54 6.20 11.47; H11 7.96 6.21 9.75; N12 10.81 9.19 10.81; C13 11.83 10.08 10.29; C14 11.11 8.68 12.12; H15 12.80 9.56 10.18; H16 11.99 10.94 10.95; H17 11.55 10.47 9.31; H18 11.24 9.49 12.85; H19 12.04 8.09 12.12; H20 10.30 8.03 12.46; N21 9.82 7.92 8.23; C22 11.02 7.17 7.95; C23 8.85 7.87 7.15; H24 11.51 7.54 7.04; H25 10.80 6.11 7.79; H26 11.72 7.25 8.78; H27 8.50 6.85 6.96; H28 9.26 8.27 6.22; H29 7.97 8.47 7.40"}, {"state": "TiF₄", "formula": "TiF₄", "bonded_neighbours_Å": {"Ti1": "F4 1.75, F5 1.75, F3 1.75, F2 1.75"}, "bader_charges_e": {"Ti1": 2.42, "F5": -0.61}}, {"state": "Ga(NMe₂)₃", "formula": "GaC₆H₁₈N₃", "bonded_neighbours_Å": {"Ga1": "N11 1.81, N20 1.81, N2 1.81"}, "bader_charges_e": {"Ga1": 1.65, "N20": -1.27}}, {"state": "GaF(NMe₂)₂", "formula": "GaC₄H₁₂N₂F", "bonded_neighbours_Å": {"Ga1": "F2 1.76, N3 1.79, N12 1.79"}, "bader_charges_e": {"Ga1": 1.75, "F2": -0.75, "N12": -1.28}}]}, "run_times": ["r²SCAN+rVV10 relaxation in our DFT code, with the learned potential PET-MAD choosing the steps, 17 runs (151 to 180 atoms): 128 to 523 s each on 16 vCPUs (AMD EPYC, AMD EPYC 9755, Intel Xeon).", "r²SCAN+rVV10 single point in our DFT code, with a search for lower electronic states, 17 runs (151 to 180 atoms): 358 to 2,304 s each on 16 vCPUs (AMD EPYC, AMD EPYC 9755, Intel Xeon).", "search for low forms with the learned potential PET-MAD and D3(BJ), 9 runs (151 to 180 atoms): 2,123 to 4,906 s each on 16 vCPUs (AMD EPYC, Intel Xeon).", "search for low forms with the learned potential PET-MAD and D3(BJ) (156 atoms): 3,564 s on 32 vCPUs (AMD EPYC).", "rev-vdW-DF2 single point in our DFT code, with a search for lower electronic states, 5 runs (151 to 180 atoms): 239 to 1,378 s each on 16 vCPUs (AMD EPYC, AMD EPYC 9755, Intel Xeon).", "RPBE single point in our DFT code, with a search for lower electronic states, 5 runs (151 to 180 atoms): 197 to 1,311 s each on 16 vCPUs (AMD EPYC, AMD EPYC 9755).", "HSE06-D3(BJ) single point in our DFT code, with a search for lower electronic states (156 atoms): 48 s on one H200.", "ωB97M-V single point in our DFT code, with a search for lower electronic states (156 atoms): 125 s on one H200.", "HSE06-D3(BJ) single point in our DFT code, with a search for lower electronic states, 4 runs (151 to 180 atoms): 55 to 61 s each on one H100.", "ωB97M-V single point in our DFT code, with a search for lower electronic states, 3 runs (151 to 172 atoms): 136 to 194 s each on one H100.", "search for a molecule's low forms with the learned potential OrbMol-v2, 6 runs (2 to 29 atoms): 13 to 231 s each on 8 vCPUs (AMD EPYC, Intel Xeon).", "r²SCAN+rVV10 relaxation of a molecule in our DFT code, with the learned potential OrbMol-v2 choosing the steps, 6 runs (2 to 29 atoms): 12 to 74 s each on 16 vCPUs (AMD EPYC).", "r²SCAN+rVV10 single point of a molecule in our DFT code, with a search for lower electronic states, 3 runs (2 to 10 atoms): 32 to 60 s each on 8 vCPUs (AMD EPYC).", "rev-vdW-DF2 single point of a molecule in our DFT code, with a search for lower electronic states, 3 runs (2 to 10 atoms): 18 to 32 s each on 8 vCPUs (AMD EPYC).", "RPBE single point of a molecule in our DFT code, with a search for lower electronic states, 3 runs (2 to 10 atoms): 9 to 19 s each on 8 vCPUs (AMD EPYC).", "HSE06-D3(BJ) single point of a molecule in our DFT code, with a search for lower electronic states, 2 runs (2 to 10 atoms): 19 to 29 s each on 8 vCPUs (AMD EPYC).", "ωB97M-V single point of a molecule in our DFT code, with a search for lower electronic states, 2 runs (2 to 10 atoms): 66 to 83 s each on 8 vCPUs (AMD EPYC).", "r²SCAN+rVV10 single point of a molecule in our DFT code, with a search for lower electronic states, 3 runs (20 to 29 atoms): 36 to 104 s each on 16 vCPUs (AMD EPYC, Intel Xeon).", "rev-vdW-DF2 single point of a molecule in our DFT code, with a search for lower electronic states, 3 runs (20 to 29 atoms): 24 to 53 s each on 16 vCPUs (AMD EPYC, Intel Xeon).", "RPBE single point of a molecule in our DFT code, with a search for lower electronic states, 3 runs (20 to 29 atoms): 15 to 52 s each on 16 vCPUs (AMD EPYC, Intel Xeon 6975P-C).", "HSE06-D3(BJ) single point of a molecule in our DFT code, with a search for lower electronic states (29 atoms): 15 s on one H100.", "ωB97M-V single point of a molecule in our DFT code, with a search for lower electronic states (29 atoms): 27 s on one H100.", "HSE06-D3(BJ) single point of a molecule in our DFT code, with a search for lower electronic states, 3 runs (5 to 28 atoms): 11 to 15 s each on one H200.", "ωB97M-V single point of a molecule in our DFT code, with a search for lower electronic states, 3 runs (5 to 28 atoms): 10 to 29 s each on one H200."]}